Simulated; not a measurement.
{"formula": "Zr6SnO2F22", "space_group": "P6_3mc", "property": "Mössbauer parameters", "of": {"nucleus": "119Sn"}, "method": {"name": "r²SCAN", "program": "dft", "known_error": "In our tests its isomer shifts missed 27 measured ones by 0.12 mm/s on average, and its splittings were typically a quarter off, and too large for tin(II)."}, "notes": ["The parameters are for atoms at rest. Velocities are for the γ ray of 23.87 keV. The splitting has the sign of eQVzz, for the excited level's tabulated quadrupole moment Q of −132 mb (Stone, IAEA, INDC(NDS)-0833, 2021).", "The isomer shift is against CaSnO₃ or SnO₂, from the density at the nucleus by a straight line that is fitted to the measured shifts of 27 sites. How well it ranks similar crystals hasn't been tested.", "Spin–orbit coupling is left out, which can move the gradients at and beside Sn. In our tests it moved some heavy elements' by next to nothing, and Bi's in Bi₂Se₃ by over half.", "The remaining notes are on the crystal's structure and ground state.", "The gap of a halide in r²SCAN is typically 25 to 35% too narrow, by our tests."], "structure": {"cell": {"a": 7.523, "c": 15.047}, "sites": [["Zr", "6c", 0.1717, 0.8283, 0], ["Zr", "6c", 0.18, 0.82, 0.2771], ["Sn", "2b", "1/3", "2/3", 0.6166], ["O", "2b", "1/3", "2/3", 0.3075], ["O", "2b", "1/3", "2/3", 0.9838], ["F", "2a", 0, 0, 0.4331], ["F", "6c", 0.1131, 0.8869, 0.7454], ["F", "6c", 0.1231, 0.8769, 0.5527], ["F", "6c", 0.1967, 0.8033, 0.1388], ["F", "6c", 0.4873, 0.5127, 0.5362], ["F", "6c", 0.4969, 0.5031, 0.7408], ["F", "12d", 0.0021, 0.3308, 0.3903]], "relaxed_in": "r²SCAN", "starting_structure": "a guess, made by putting other elements into another crystal's structure, and relaxing or resizing it with learned potentials"}, "values": {"sites": {"Sn": {"isomer_shift_mm_per_s": 4.53, "quadrupole_splitting_mm_per_s": 0.13, "Vzz_1e21_V_per_m2": -1.61, "asymmetry": 0, "Vzz_axis": "along c"}}}, "ground_state": {"method": "r²SCAN", "program": "dft", "energy_above_hull_meV_per_atom": 0, "magnetic_order": "none"}, "notes_on_the_results": {"notes": ["By Löwdin's projections, Sn's valence shell holds 1.93 s and 0.81 p electrons, of which the p orbital along the axis of Vzz holds 0.28 electrons, and the two across it 0.26 each on average. These counts move charge from anions to cations, so they compare only between sites with like neighbours, and to about 0.03 electron. In our tests an imbalance of under 0.2 electron followed the gradient poorly. In a few test crystals an s electron was worth about +3.6 mm/s of shift, and a p electron −0.4."]}, "run_times": {"this_property": ["r²SCAN single point with electric field gradients (62 atoms, 75 k-points): 17 s on 16 vCPUs (AMD EPYC).", "r²SCAN single point (62 atoms, 75 k-points): 25 s on 16 vCPUs (AMD EPYC).", "Together these used 11 vCPU-minutes."]}}